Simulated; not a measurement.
{"formula": "Y2S3", "space_group": "P2_1/m", "property": "relaxed structure and ground state", "method": {"name": "LDA", "program": "dft", "in_general": "The crystal is relaxed with density functional theory in a plane-wave PAW code, using LDA, the local density approximation, with spin. DFT starts from a learned potential's guess (PET-MAD or PET-OMat) where that lies near the starting structure, and from the starting structure too where the guess goes far. A few collinear magnetic orders are tried wherever a moment survives, and the relaxation keeps the starting symmetry unless such an order lowers it. All this is at 0 K, for perfectly ordered crystals, without zero-point energy, spin–orbit coupling, a Hubbard U or long-range dispersion forces.", "caveats": ["Its PAW files were made for PBE, and in tests two programs' LDA formation energies typically differed by 0.01 eV per atom, and by 0.02 in oxides."]}, "structure": {"cell": {"a": 10.011, "b": 3.945, "c": 17.24, "beta": 98.7}, "sites": [["Y", "2e", 0.0159, 0.25, 0.1026], ["Y", "2e", 0.3104, 0.25, 0.4783], ["Y", "2e", 0.3118, 0.25, 0.7794], ["Y", "2e", 0.3754, 0.25, 0.0696], ["Y", "2e", 0.6692, 0.25, 0.7196], ["Y", "2e", 0.95, 0.25, 0.3848], ["S", "2e", 0.1325, 0.25, 0.9672], ["S", "2e", 0.179, 0.25, 0.316], ["S", "2e", 0.2344, 0.25, 0.6258], ["S", "2e", 0.4463, 0.25, 0.9249], ["S", "2e", 0.494, 0.25, 0.232], ["S", "2e", 0.547, 0.25, 0.5762], ["S", "2e", 0.7874, 0.25, 0.8711], ["S", "2e", 0.8642, 0.25, 0.2198], ["S", "2e", 0.8858, 0.25, 0.5344]], "relaxed_in": "LDA", "starting_structure": "a measured one from the Crystallography Open Database", "before_relaxation": {"space_group": "P2_1/m", "cell": {"a": 10.174, "b": 4.011, "c": 17.523, "beta": 98.6}, "sites": [["Y", "2e", 0.0132, 0.25, 0.102], ["Y", "2e", 0.3111, 0.25, 0.4797], ["Y", "2e", 0.3131, 0.25, 0.7798], ["Y", "2e", 0.375, 0.25, 0.0699], ["Y", "2e", 0.6711, 0.25, 0.719], ["Y", "2e", 0.9507, 0.25, 0.3847], ["S", "2e", 0.1337, 0.25, 0.9683], ["S", "2e", 0.1794, 0.25, 0.3155], ["S", "2e", 0.2326, 0.25, 0.6269], ["S", "2e", 0.4486, 0.25, 0.9243], ["S", "2e", 0.4923, 0.25, 0.232], ["S", "2e", 0.5495, 0.25, 0.5758], ["S", "2e", 0.7891, 0.25, 0.8698], ["S", "2e", 0.8629, 0.25, 0.2183], ["S", "2e", 0.8847, 0.25, 0.5333]]}}, "values": {"volume_Å3_per_atom": 22.43, "density_g_per_cm3": 4.06, "formation_energy_eV_per_atom": -2.196, "band_gap_eV": 1.2, "least_direct_gap_eV": 1.2, "magnetic_order": "none"}, "measured": ["Measured at 293 K: a = 10.174 Å, b = 4.011 Å, c = 17.523 Å and β = 98.60° (European Journal of Solid State and Inorganic Chemistry 29, 1015, 1992; COD 4030479). The relaxed volume is 4.8% smaller. In the measured cell, the relaxed fractional coordinates put every atom within 0.04 Å of its measured place."], "notes_on_the_results": {"notes": ["Relaxed Y₂S₃: space group P2_1/m, 30 atoms in the primitive cell, 22.43 Å³ per atom, 4.06 g/cm³", "Neighbours: Y1 and Y3 have 6 S at 2.64 to 2.80 Å [YS₆ octahedron, angles 76 to 110°]. Y2, Y4 and Y6 have 7 S at 2.65 to 2.91 Å. Y5 has 6 S at 2.59 to 2.77 Å [YS₆ octahedron, angles 84 to 98°]. S1, S2, S3 and S8 have 4 Y at 2.62 to 2.91 Å. S4 and S6 have 4 Y at 2.59 to 2.70 Å. S5, S7 and S9 have 5 Y at 2.70 to 2.87 Å. The shortest Y–Y distance is 3.72 Å.", "Formation energy: −2.196 eV per atom, from hcp Y (space group P6_3/mmc) and orthorhombic S₈ (space group Fddd).", "Magnetism: no moments survive from a start with parallel spins.", "Band gap (LDA): 1.20 eV, direct, at Γ."]}, "run_times": {"this_calculation": ["LDA single point (30 atoms, 16 k-points, spin-polarised): 1.9 min on 4 vCPUs (Intel Xeon).", "LDA single point (30 atoms, 60 k-points): 9 s on 16 vCPUs (AMD EPYC).", "LDA relaxation (30 atoms, 16 k-points, 6 steps): 8 s on 16 vCPUs (AMD EPYC).", "LDA single point with band energies (30 atoms, 16 k-points, bands at 52 k-points): 14 s on 16 vCPUs (AMD EPYC).", "LDA single point with band energies (30 atoms, 16 k-points, bands at 5 k-points): 38 s on 4 vCPUs (Intel Xeon).", "Together these used 18 vCPU-minutes."]}}